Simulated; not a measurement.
{"formula": "RbYGeS4", "space_group": "P2_1/m", "property": "band gap under pressure", "method": {"name": "r²SCAN+rVV10, from cells of slightly less and more volume with the shape and atoms relaxed, at 0 K", "program": "dft", "known_error": "In our tests of r²SCAN on nine mostly stiff crystals without moments, the gap's dE/d ln V was on average 1.0 eV from the measured one and its dE/dP 7 meV per GPa, though a soft crystal's error per GPa can be many times that."}, "notes": ["The remaining notes are on the crystal's structure and ground state.", "The gap in r²SCAN+rVV10 is typically 20 to 30% too narrow, by our tests."], "caution": "Some of these results are doubtful; see the notes after them.", "structure": {"cell": {"a": 6.428, "b": 6.647, "c": 8.896, "beta": 108.49}, "sites": [["Rb", "2e", 0.2437, 0.25, 0.4406], ["Y", "2e", 0.2722, 0.25, 0.9487], ["Ge", "2e", 0.7213, 0.25, 0.829], ["S", "2e", 0.9187, 0.25, 0.67], ["S", "2e", 0.9357, 0.25, 0.0765], ["S", "4f", 0.4896, 0.506, 0.7942]], "relaxed_in": "r²SCAN+rVV10", "starting_structure": "a calculated one from the Alexandria database"}, "values": {"gap_slope_with_pressure_meV_per_GPa": -21.1, "gap_slope_with_log_volume_eV": 0.58, "least_direct_gap_slope_with_log_volume_eV": -0.84, "hydrostatic_bulk_modulus_GPa": 27.3}, "ground_state": {"method": "r²SCAN+rVV10", "program": "dft", "energy_above_hull_meV_per_atom": 0, "band_gap_eV": 2.5, "magnetic_order": "none"}, "notes_on_the_results": {"notes": ["With 2% less and more volume (steps of 0.02 in ln V), and the shape and atoms relaxed, the pressure changes by +0.58 and −0.51 GPa, which is a bulk modulus of 27.3 GPa. Each 1% of volume changes a by 0.23%, b by 0.32% and c by 0.38%, and the angles too.", "The r²SCAN+rVV10 gap changes by −13 meV when squeezed and by +10 meV when stretched, so dE/d ln V is 0.58 eV and dE/dP is −21.1 meV per GPa.", "The least direct gap changes by +16 meV when squeezed and by −18 meV when stretched, so its dE/d ln V is −0.84 eV and its dE/dP is 30.8 meV per GPa.", "In this method a strain lowers the structure's energy, so it is mechanically unstable, and these results are for it with its symmetry kept.", "A slope of under 1 eV in the volume is within the method's error, so even its sign is unsure."]}, "run_times": {"this_property": ["r²SCAN+rVV10 relaxation in a fixed cell, 7 runs (14 atoms, 120 k-points): from 9 s (3 steps) to 31 s (5 steps) on 16 vCPUs, summing to 2.5 min.", "r²SCAN+rVV10 single point with band energies, 3 runs (14 atoms, 24 k-points, bands at 49 k-points): 7 to 9 s each on 16 vCPUs (Intel Xeon), summing to 24 s.", "Together these used 47 vCPU-minutes."]}}